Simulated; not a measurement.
{"formula": "C12H20Cl2CuN4O12", "space_group": "P-1", "property": "Bader charges", "method": {"name": "r²SCAN+rVV10, with Bader's analysis of the density", "program": "our DFT code", "known_error": "In our tests on over 100 crystals, our DFT code's and VASP's mean charges of an element differed by 0.01 e in the median, and by about 0.3 e at most, in perchlorates, where our DFT code's match a calculation with all the electrons."}, "notes": ["Sites are numbered by element in the order of the structure's list, and are given only where an element's atoms differ by 0.05 e or more.", "A Bader charge is not an oxidation state: in a salt it's usually smaller, and in an alloy it also counts how the atoms share the space.", "Our own script averages the atoms' charges, and gives any maximum of the density on a bond between two like atoms of a non-metal or metalloid to those atoms.", "The remaining notes are on the crystal's structure and ground state.", "Without a U, the gap in r²SCAN+rVV10 of a compound with moments on an open d shell can be several times too narrow.", "r²SCAN+rVV10 can choose the wrong magnetic order, or give one to a crystal that really has none."], "caution": "The crystal's structure or ground state is in some doubt; see the notes after the results.", "structure": {"cell": {"a": 6.904, "b": 8.054, "c": 9.38, "alpha": 89.57, "beta": 71.03, "gamma": 74.75}, "sites": [["N", "2i", 0.1593, 0.1661, 0.0321], ["N", "2i", 0.2564, 0.8724, 0.8381], ["H", "2i", 0.0279, 0.1557, 0.3197], ["H", "2i", 0.1166, 0.6239, 0.6446], ["H", "2i", 0.2243, 0.4732, 0.9353], ["H", "2i", 0.402, 0.3892, 0.0332], ["H", "2i", 0.3715, 0.9392, 0.1981], ["H", "2i", 0.4451, 0.0963, 0.7015], ["H", "2i", 0.4206, 0.7042, 0.4887], ["H", "2i", 0.4332, 0.1914, 0.4324], ["H", "2i", 0.4414, 0.4031, 0.3931], ["H", "2i", 0.5003, 0.3723, 0.832], ["Cu", "1a", 0, 0, 0], ["C", "2i", 0.0718, 0.7389, 0.7211], ["C", "2i", 0.2696, 0.7844, 0.7206], ["C", "2i", 0.3176, 0.2, 0.9312], ["C", "2i", 0.3648, 0.3693, 0.931], ["C", "2i", 0.4662, 0.0628, 0.8101], ["C", "2i", 0.465, 0.7224, 0.5877], ["O", "2i", 0.0421, 0.309, 0.137], ["O", "2i", 0.1284, 0.341, 0.708], ["O", "2i", 0.1152, 0.8223, 0.1845], ["O", "2i", 0.1244, 0.1028, 0.5639], ["O", "2i", 0.1639, 0.6419, 0.3766], ["O", "2i", 0.4528, 0.8923, 0.8396], ["Cl", "2i", 0.0053, 0.7544, 0.3236]], "relaxed_in": "r²SCAN+rVV10", "starting_structure": "a measured one from the Crystallography Open Database"}, "values": {"mean_charges_e": {"N": -0.75, "H": 0.1, "Cu": 1.17, "C": 0.38, "O": -0.95, "Cl": 3.31}, "charges_of_unlike_sites_e": {"H1": 0.12, "H2": 0.14, "H3": 0.1, "H4": 0.08, "H5": 0.13, "H6": 0.09, "H7": 0.07, "H8": 0.09, "H9": 0.1, "H10": 0.06, "C1": 0.48, "C2": 0.7, "C3": 0.7, "C4": -0.02, "C5": 0.48, "C6": -0.02, "O1": -0.73, "O2": -1.06, "O3": -1.05, "O4": -1.05, "O5": -1.07, "O6": -0.74}, "mean_basin_volumes_Å3": {"N": 11.2, "H": 6.0, "Cu": 9.6, "C": 8.2, "O": 15.3, "Cl": 5.5}}, "ground_state": {"method": "r²SCAN+rVV10", "program": "our DFT code", "energy_above_hull_meV_per_atom": 672, "magnetic_order": "ferromagnetic", "kind_of_order_is_decided_in_this_method": false}, "notes_on_the_results": {"notes": ["The remaining notes are on the crystal's structure and ground state.", "The magnetic order is undecided, since the lowest states are too close to rank with confidence."]}, "run_times": {"this_property": ["Our DFT code, r²SCAN+rVV10 single point with Bader charges (51 atoms, 96 k-points, spin-polarised): 95 s on 16 vCPUs (Intel Xeon)."]}}